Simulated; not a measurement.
{"formula": "ScOI", "space_group": "C2/m", "property": "effective masses", "method": {"name": "r²SCAN+rVV10 without spin–orbit coupling or phonons, as the bare bands' conductivity masses, averaged over each edge's carriers at 300 K", "program": "The DFT code and BoltzTraP2 26.3.1", "known_error": "In our tests against HSE06 with spin–orbit coupling, r²SCAN's mean masses were 8% off for the electrons of 12 semiconductors and 13% off for the holes of nine, which were mostly too light."}, "notes": ["The layers lie in the bc plane.", "A carrier's mass is the harmonic mean over directions.", "The distance to the next band is the least at one k-point, among the states within 0.1 eV of the edge.", "Spin–orbit coupling on its heavy atoms can change the masses markedly.", "Coordinates of k are in the reciprocal axes of the conventional cell.", "The remaining notes are on the crystal's structure and ground state.", "The gap in r²SCAN+rVV10 is typically 20 to 30% too narrow, by our tests.", "With spin–orbit coupling a gap in r²SCAN+rVV10 is usually too narrow, so it needn't be nearer the real one than the gap without."], "caution": "Some of these results are doubtful; see the notes after them.", "structure": {"cell": {"a": 19.325, "b": 3.853, "c": 7.195, "beta": 93.51}, "sites": [["Sc", "4i", 0.1998, 0, 0.1174], ["Sc", "4i", 0.2012, 0, 0.616], ["O", "4i", 0.2553, 0, 0.372], ["O", "4i", 0.2555, 0, 0.8799], ["I", "4i", 0.0834, 0, 0.8436], ["I", "4i", 0.3978, 0, 0.6489]], "relaxed_in": "r²SCAN+rVV10", "starting_structure": "a calculated one from the Materials Project"}, "values": {"electron_mass_mₑ": 1.9, "electron_masses_by_direction_mₑ": {"along c": 0.9, "along b": 2.1, "normal to the bc plane": 45}, "electron_mass_within_layers_mₑ": 1.3, "electron_density_of_states_mass_mₑ": 3.6, "effective_density_of_conduction_states_at_300_K_per_cm3": 1.7e+20, "conduction_bottom_at": "near k = (0.04, 0.5, 0.48)", "distance_to_the_next_conduction_band_eV": 0.01, "hole_mass_mₑ": 0.78, "hole_masses_by_direction_mₑ": {"along b": 0.28, "at 2° from c": 3.6, "at 2° from the normal to the bc plane": 35}, "hole_mass_within_layers_mₑ": 0.52, "hole_density_of_states_mass_mₑ": 3.1, "effective_density_of_valence_states_at_300_K_per_cm3": 1.4e+20, "valence_top_at": "near k = (0.89, 0, −0.09)", "distance_to_the_next_valence_band_eV": 0.01}, "ground_state": {"method": "r²SCAN+rVV10", "program": "dft", "energy_above_hull_meV_per_atom": 0, "magnetic_order": "none"}, "notes_on_the_results": {"notes": ["With spin–orbit coupling the valence top is at Γ, so the holes' masses may differ from these.", "The remaining notes are on the crystal's structure and ground state.", "Learned potentials relaxed some other structures of this formula and put them higher, and DFT didn't calculate them, so one may still be lower."]}, "run_times": {"this_property": ["r²SCAN+rVV10 single point with band energies, 5 runs (12 atoms, 36 k-points): from 10 s (bands at 64 k-points) to 18 s (bands at 320 k-points) on 16 vCPUs (AMD EPYC), summing to 77 s.", "r²SCAN+rVV10 single point with band energies, 2 runs (12 atoms, 36 k-points): 8 s (bands at 2 k-points) and 13 s (bands at 21 k-points) on 4 vCPUs (AMD EPYC).", "BoltzTraP2, band interpolation and Boltzmann transport (12 atoms, 6 bands, 582 irreducible k-points): 38 s on 4 vCPUs (AMD EPYC).", "Together these used 24 vCPU-minutes."]}}